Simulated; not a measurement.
{"formula": "Rb2WBr4Cl2", "space_group": "C2/m", "property": "Bader charges", "method": {"name": "r²SCAN+U+rVV10 (U = 3 eV on W), with Bader's analysis of the density", "program": "our DFT code", "known_error": "In our tests on over 100 crystals, our DFT code's and VASP's mean charges of an element differed by 0.01 e in the median, and by about 0.3 e at most, in perchlorates, where our DFT code's match a calculation with all the electrons."}, "notes": ["A Bader charge is not an oxidation state: in a salt it's usually smaller, and in an alloy it also counts how the atoms share the space.", "Our own script averages the atoms' charges, and gives any maximum of the density on a bond between two like atoms of a non-metal or metalloid to those atoms.", "The values leave out spin–orbit coupling.", "The remaining notes are on the crystal's structure and ground state.", "The magnetic orders were compared without spin–orbit coupling, which is strong on W, and can change which is lowest.", "r²SCAN+U+rVV10 can choose the wrong magnetic order, or give one to a crystal that really has none."], "caution": "The crystal's structure or ground state is in some doubt; see the notes after the results.", "structure": {"cell": {"a": 12.403, "b": 7.314, "c": 6.109, "beta": 97.67}, "sites": [["Rb", "4i", 0.3458, 0, 0.2283], ["W", "2a", 0, 0, 0], ["Br", "8j", 0.0976, 0.2484, 0.2501], ["Cl", "4i", 0.1466, 0, 0.789]], "relaxed_in": "r²SCAN+U+rVV10 (U = 3 eV on W)", "starting_structure": "a calculated one from the Alexandria database"}, "values": {"mean_charges_e": {"Rb": 0.87, "W": 1.95, "Br": -0.61, "Cl": -0.63}, "mean_basin_volumes_Å3": {"Rb": 28.1, "W": 13.8, "Br": 36.1, "Cl": 30.1}}, "ground_state": {"method": "r²SCAN+U+rVV10", "program": "our DFT code", "energy_above_hull_meV_per_atom": 24, "magnetic_order": "antiferromagnetic"}, "notes_on_the_results": {"notes": ["The remaining notes are on the crystal's structure and ground state.", "The gap in r²SCAN+U+rVV10 may be too narrow, but a U on Mo or W can also open a gap in a crystal that is really a metal."]}, "run_times": {"this_property": ["Our DFT code, r²SCAN+U+rVV10 single point with Bader charges (18 atoms, 108 k-points, spin-polarised): 55 s on 16 vCPUs (Intel Xeon)."]}}